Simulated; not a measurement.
{"formula": "Li7TaO6", "space_group": "R3", "property": "elastic stiffness", "method": {"name": "r²SCAN, from the stresses under strains of about 1% with the atoms relaxed, at 0 K", "program": "dft", "known_error": "In our tests of r²SCAN on semiconductors and insulators without moments, the bulk modulus was typically 6% from the measured one (167 crystals), and the shear modulus 4%, mostly too high (57)."}, "notes": ["The constants are the independent ones, in Voigt's notation, with x along a and y in the plane of a and b.", "The first three moduli are a polycrystal's, as Hill's means of Reuss's and Voigt's bounds, and they give the sound speeds and the Debye temperature. The hydrostatic bulk modulus is a single crystal's, in the limit of zero pressure. The minimum conductivity is Cahill's estimate of what vibrations alone would carry in the same solid fully disordered, at high temperature, and isn't the crystal's.", "An elastically stable crystal can still have unstable vibrations.", "The values leave out spin–orbit coupling.", "The remaining notes are on the crystal's structure and ground state.", "In a wide-gap oxide of Ti, V, Nb, Ta, Mo or W, the gap in r²SCAN is typically 0 to 15% below the measured edge of absorption, by our tests."], "structure": {"cell": {"a": 5.516, "c": 14.576}, "sites": [["Li", "3a", 0, 0, 0], ["Li", "9b", 0.0061, 0.3893, 0.4619], ["Li", "9b", 0.0161, 0.729, 0.5641], ["Ta", "3a", 0, 0, 0.3476], ["O", "9b", 0.0487, 0.6766, 0.095], ["O", "9b", 0.0556, 0.3538, 0.9322]], "relaxed_in": "r²SCAN", "starting_structure": "a calculated one from the Materials Project"}, "values": {"bulk_modulus_GPa": 103, "shear_modulus_GPa": 64.2, "young_modulus_GPa": 160, "poisson_ratio": 0.24, "elastically_stable": true, "elastic_constants_GPa": {"C11": 172, "C12": 62.8, "C13": 66.6, "C33": 194, "C44": 82.0, "C14": 9.5, "C15": 11.4}, "density_g_per_cm3": 4.22, "hydrostatic_bulk_modulus_GPa": 103, "bulk_modulus_bounds_GPa": [103, 103], "shear_modulus_bounds_GPa": [61.8, 66.6], "universal_anisotropy_index": 0.39, "bulk_over_shear_modulus": 1.61, "young_moduli_along_x_y_z_GPa": [135, 135, 156], "linear_compressibilities_along_x_y_z_per_TPa": [3.46, 3.46, 2.78], "longitudinal_sound_speed_km_per_s": 6.69, "transverse_sound_speed_km_per_s": 3.9, "mean_sound_speed_km_per_s": 4.33, "debye_temperature_K": 616, "minimum_lattice_thermal_conductivity_W_per_m_K": 1.8}, "ground_state": {"method": "r²SCAN", "program": "dft", "energy_above_hull_meV_per_atom": 35, "magnetic_order": "none"}, "run_times": {"this_property": ["r²SCAN relaxation in a fixed cell for the elastic constants, 5 runs (14 atoms, 162 k-points): from 15 s (3 steps) to 55 s (6 steps) on 16 vCPUs, summing to 2.5 min."]}}